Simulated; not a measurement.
{"property": "capture of carriers at a defect's level", "host": "monoclinic HfO₂", "formula": "HfO2", "space_group": "P2_1/c", "defect": "Ba on a site of Hf next to Zr on a site of Hf", "symbol": "Ba_Hf–Zr_Hf", "level": "(-1/-2)", "series": ["Capture at the levels of Ba_Hf–Zr_Hf in monoclinic HfO₂", "Capture at the (-1/-2) level of Ba_Hf in monoclinic HfO₂, alone and with a neighbouring defect", "Capture at the (-1/-2) level of Zr_Hf in monoclinic HfO₂, alone and with a neighbouring defect"], "method": "Every value is calculated by DFT, and not measured, in our plane-wave PAW DFT code. Each is under its method's name: the screened hybrid HSE06; DD-r²SCAN, which is r²SCAN with a share of 1/ε∞ = 0.22 of unscreened exact exchange; the middle-range hybrid HISS; or plain r²SCAN, whose gap is too narrow. The cell has 144 sites, on r²SCAN's lattice, with one mean-value k-point and smooth cutoffs centred on 510 eV (HSE06 and HISS) and 540 eV (DD-r²SCAN and r²SCAN). Each charge's start came from a search of many sites, shapes and spins in r²SCAN and HSE06, on an earlier build. HSE06 relaxed those starts. To find two states that a downhill path joins, one charge's structure is then given the other charge and relaxed. Each method relaxed both states at those spins, and followed each along the line through the minima, with closed shells kept unpolarised. Lower electronic states were searched for at both minima's structures, and not at the other points. The points take a looser SCF tolerance than the default, which moved a test's energy by under 0.2 meV. Where the carrier leaves its orbital on the defect, the difference of the two curves is extended as a straight line. Levels have Kumagai and Oba's correction (Phys. Rev. B 89, 195205), and count from that method's own band edges. The ions beyond the cell are added, as a second vibration that a point charge displaces, to the relaxation energies, Huang–Rhys factors, light, barriers and cross-sections. Cross-sections follow Alkauskas, Yan and Van de Walle (Phys. Rev. B 90, 075202), on each method's anharmonic curves. All take HSE06's electron–phonon coupling with the bands within 26 meV of the edge, uncorrected for the cell's charge, and a point charge's Sommerfeld factor at HSE06's harmonic mean mass. That analysis is by our own code. There is no spin–orbit coupling, dispersion term, vibrational entropy or narrowing of the gap by vibrations.", "lab_check": {"result": "This kind missed most of the marks that were set before it was compared with measurements. Only its levels passed. The figures are HSE06's, mostly for Si, Ge and GaN, and no gate oxide or silicon nitride was checked.", "levels": "Passed in HSE06 and DD-r²SCAN, and missed in the other two. 55 of 57 were found, and missed by 0.13 eV on average (10% of the gap), and by up to 0.67. DD-r²SCAN's missed by 0.13, HISS's by 0.18 and r²SCAN's by 0.28. Differences within a host missed by 0.14 eV, which is 90% of their mean size, though those over 0.2 eV had the right sign in 93% of pairs. The only three in oxides (Ga₂O₃ and ZnO) were all about 0.4 eV too shallow (34 to 71% of their depth). HSE06's gaps of GaN and AlN are 8% too narrow, and the other hybrids' 5 to 16% too wide. Oxides' gaps may be further off.", "relaxation_energies": "Missed. 20 were too large by 0.17 eV on average (53% of the measured mean), as an offset and not a factor, and the other hybrids' were larger still. In GaN about 0.07 eV of that comes from how the measured ones are defined. Changes within a host were good to 28%, and those over 0.1 eV had the right sign in 96% of pairs. Ten phonon energies were 37% too low, largely as they leave out the ions beyond the cell.", "light": "Missed. All 16 energies were too low, by 0.45 eV on average (17%; DD-r²SCAN's missed by 12% and HISS's by 11%) and by up to 1.3 in ZnO, though changes over 0.2 eV within a host all had the right sign. Ten widths in GaN were within 11% on average, but their order was unreliable.", "cross_sections": "Missed badly. 30 of 44 got a value. The 16 that release under three times their relaxation energy were off by a median factor of 10, and by up to 10⁵. The other 14 were off by a median factor of about 6,000, and by up to 10¹⁰ or more, nearly all too low, as were all 7 at attractive centres.", "barriers": "Missed. The cross-sections' own had a value for only 11, which missed by 0.02 eV on average, or as much as their size. Of the 16 classical barriers on the curves, 8 were under 0.1 eV, and the rest were 0.12 to 2.3 eV. So a high barrier or a small cross-section here doesn't show that the real capture is slow."}, "known_error": "A random sample, of 69 levels of 25 defects, was repeated in HSE06 in a cell about twice as large, at one k-point. In gaps over 2 eV the levels moved by 0.3% of the gap on average, the relaxation energies by 1.5% of their mean and the barriers by 5% of theirs. In narrower gaps those were 1.3%, 7% and 27%, the last mostly in a few cases. Cross-sections typically moved under twofold, but at worst by over 10⁵ (in Ge). By the later, fuller set of those repeats, about one in nine distances between the minima, and one in seven Huang–Rhys factors, moved by 10% or more. Searching 26 crossings in all coordinates changed their barriers by about 20% of their mean, and lowered 5 by over 0.1 eV. In a small cell, VASP's HSE06 repeated 172 sums of the two relaxation energies to 0.3% of their mean in the wider gaps, and to 0.5% in the narrower. In one more it ended in another electronic state, and was 55% higher. A barrier that rests on an extended curve is rough. Searching 61 defects again, with three times the random moves, found a lower state at 7 of their 183 stable charges (4%).", "definitions": "Q is the mass-weighted distance along the straight line from the higher charge's minimum (x = 0) to the lower's (x = 1). A charge's relaxation energy is its energy at the other's structure above its own minimum. Its phonon energy is from the cell's curvature along Q about that minimum, and its Huang–Rhys factor counts the phonons in its relaxation. A barrier on the curves is the least classical energy at which the two states meet, with the carrier at its band's edge. Tunnelling or a crossing off the line can make a real activation energy far lower, and a repulsive centre's field adds to it. Marcus's is (released − λ)²/4λ, for the mean relaxation energy λ, where the two are within twofold. A capture is inverted if it releases more than the final charge's relaxation energy. Light's energies are vertical ones, between the level and that band's edge. They're given where they lie in the gap and both charges keep the carrier on the defect, and don't show that it glows. A width is at half height, for a Gaussian. It takes one vibration along the line for all those in the cell, and so is narrower than they would give wherever soft and stiff ones both take part. A cross-section is for direct capture by many phonons alone, into one final structure, and is the coefficient over √(3kT/m), with the density-of-states mass. It leaves out capture through excited or hydrogen-like states, other vibrations, Auger capture and light, so a real one can be far larger. The carrier is taken to be in its band, though many oxides trap holes by themselves. A host's atom between the sites, with an empty site beside it, has sometimes just swung aside by about 1 Å, with its bonds whole. A small v is a vacancy.", "notes_with_values_in_HSE06_unless_they_name_another_method": ["In this host HSE06 traps a hole with no defect, about 0.11 eV from its band's edge. So a defect binds one only by as much as its level is deeper than that.", "Some of these results are doubtful; see the notes after them."], "band_gap_eV": {"HSE06": 5.72, "DD-r²SCAN": 6.58, "HISS": 6.58, "r²SCAN": 4.59}, "level_above_valence_band_eV": {"HSE06": 1.54, "DD-r²SCAN": 2.02, "HISS": 2.01, "r²SCAN": 0.9}, "distance_between_the_minima_u½Å": {"HSE06": 4.74, "DD-r²SCAN": 4.93, "HISS": 4.74, "r²SCAN": 4.74}, "longest_move_of_an_atom_Å": {"HSE06": 0.28, "DD-r²SCAN": 0.31, "HISS": 0.31, "r²SCAN": 0.27}, "part_of_each_relaxation_energy_from_ions_beyond_the_cell_eV": 0.28, "states": [{"charge": -1, "net_spin_μB": 1, "structure_in_HSE06": "One Ba lies 0.38 Å from a 7-fold site of Hf, with 8 O at 2.36 to 3.29 Å. One Zr lies on a 7-fold site of Hf, with 7 O at 1.93 to 2.28 Å. Those two atoms are 3.92 Å apart.", "relaxation_is_a_rough_one_from_an_extended_curve_in": "r²SCAN", "relaxation_energy_eV": {"HSE06": 1.19, "DD-r²SCAN": 1.3, "HISS": 1.39, "r²SCAN": 0.88}, "phonon_energy_meV": {"HSE06": 21, "DD-r²SCAN": 21, "HISS": 22, "r²SCAN": 18}, "Huang_Rhys_factor": {"HSE06": 47.0, "DD-r²SCAN": 52.0, "HISS": 53.0, "r²SCAN": 37.0}}, {"charge": -2, "net_spin_μB": 0, "structure_in_HSE06": "One Ba lies on a 7-fold site of Hf, with 7 O at 2.33 to 2.58 Å. One Zr lies on a 7-fold site of Hf, with 7 O at 1.93 to 2.28 Å. Those two atoms are 3.98 Å apart.", "relaxation_energy_eV": {"HSE06": 1.62, "DD-r²SCAN": 1.69, "HISS": 1.77, "r²SCAN": 1.42}, "phonon_energy_meV": {"HSE06": 22, "DD-r²SCAN": 22, "HISS": 23, "r²SCAN": 21}, "Huang_Rhys_factor": {"HSE06": 64.0, "DD-r²SCAN": 67.0, "HISS": 68.0, "r²SCAN": 58.0}}], "electron_capture": {"reaction": "Ba_Hf–Zr_Hf(-1) + e⁻ → Ba_Hf–Zr_Hf(-2)", "centre": "repulsive", "energy_released_eV": {"HSE06": 4.18, "DD-r²SCAN": 4.56, "HISS": 4.57, "r²SCAN": 3.69}, "Marcus's_barrier_eV": {"HSE06": 1.37, "DD-r²SCAN": 1.57, "HISS": 1.41, "r²SCAN": 1.39}, "emitted_light_eV": {"HSE06": 2.56, "DD-r²SCAN": 2.88, "HISS": 2.8, "r²SCAN": 2.26}, "its_width_at_0_K_eV": {"HSE06": 0.56, "DD-r²SCAN": 0.56, "HISS": 0.59, "r²SCAN": 0.53}, "absorbed_light_that_frees_the_carrier_eV": {"HSE06": 5.36, "DD-r²SCAN": 5.87, "HISS": 5.96}, "direct_multiphonon_cross_section_at_300_K_cm²": {"HSE06": "under 1e-24", "DD-r²SCAN": "under 1e-24", "HISS": "under 1e-24", "r²SCAN": "under 1e-24"}, "in_HSE06": {"coupling_eV_per_u½Å": 0.019, "coupling_taken_at": "Ba_Hf–Zr_Hf(-2)", "Sommerfeld_factor_at_300_K": 0.009}}, "hole_capture": {"reaction": "Ba_Hf–Zr_Hf(-2) + h⁺ → Ba_Hf–Zr_Hf(-1)", "centre": "attractive", "energy_released_eV": {"HSE06": 1.54, "DD-r²SCAN": 2.02, "HISS": 2.01, "r²SCAN": 0.9}, "barrier_rests_on_an_extended_curve_in": "HSE06, DD-r²SCAN, HISS and r²SCAN", "barrier_on_the_curves_eV": {"HSE06": 0.05, "r²SCAN": 0.0}, "Marcus's_barrier_eV": {"HSE06": 0.0, "DD-r²SCAN": 0.04, "HISS": 0.03, "r²SCAN": 0.01}, "emitted_light_eV": {"HSE06": 0.36, "DD-r²SCAN": 0.71, "HISS": 0.62}, "its_width_at_0_K_eV": {"DD-r²SCAN": 0.44, "HISS": 0.46}, "absorbed_light_that_frees_the_carrier_eV": {"HSE06": 3.16, "DD-r²SCAN": 3.7, "HISS": 3.78, "r²SCAN": 2.32}, "doubts_on_the_cross_section": "With the coupling at Ba_Hf–Zr_Hf(-2) instead, HSE06 gives 2.3e-16 cm². A value over 1.4e-14 cm² passes what s-wave scattering allows at 300 K, so it only shows that the capture is very fast.", "direct_multiphonon_cross_section_at_300_K_cm²": {"HSE06": 1.6e-14, "DD-r²SCAN": 1e-15, "HISS": 3.2e-15, "r²SCAN": 5.4e-14}, "its_range_among_the_hybrids_in_decades": 1.2, "in_HSE06": {"coupling_eV_per_u½Å": 0.0042, "coupling_taken_at": "Ba_Hf–Zr_Hf(-1)", "Sommerfeld_factor_at_300_K": 30.0, "coefficient_at_300_K_cm³_per_s": 1e-07, "cross_section_cm²": {"150 K": 2.4e-14, "450 K": 1.3e-14}, "its_activation_energy_near_300_K_eV": -0.01}}, "agreement_between_methods": {"the_level_lies": {"in the gap's lower half": "HSE06, DD-r²SCAN, HISS and r²SCAN"}, "the_lower_barrier_on_the_curves_is": {"the hole's": "HSE06, DD-r²SCAN, HISS and r²SCAN"}, "the_electron's_capture_is": {"inverted": "HSE06, DD-r²SCAN, HISS and r²SCAN"}, "the_hole's_capture_is": {"inverted": "HSE06, DD-r²SCAN, HISS and r²SCAN"}, "range_of_λ_among_the_hybrids_as_percent_of_its_mean": 12}, "atoms_in_HSE06": {"orbital_that_takes_the_carrier": "By Löwdin's projections at x = 0.5 and one k-point, which can make like atoms differ, it has 40% on O9 (mostly p) and 38% on O14 (mostly p), and 8% on the half of the atoms that is furthest from the defect.", "bonds_and_near_distances_that_change_most_Å_from_-1_to_-2": ["O9–O14 2.05 → 2.36", "Hf2–O14 2.703 → 2.435", "O13–Ba1 3.289 → 3.506", "O9–Hf1 2.908 → 3.101", "O15–Hf2 2.079 → 2.213", "Hf3–O14 2.121 → 2.028", "O9–Ba1 2.425 → 2.334"], "columns": "atom | place at x = 0, in Å from the defect's middle | move to x = 1, in Å | moments at x = 0 and 1, in μB | Bader charges likewise", "nearest_atoms": ["Ba1 | -1.32 -1.44 0.17 | -0.18 0.08 0.02 | 0.04 0.00 | 1.57 1.54", "Zr1 | 1.32 1.44 -0.17 | 0.00 -0.02 -0.01 | 0.00 0.00 | 2.69 2.69", "O1 | -0.42 0.65 -0.46 | 0.00 0.00 -0.01 | 0.00 0.00 | -1.32 -1.31", "O2 | 0.19 3.02 0.53 | 0.01 0.00 -0.01 | 0.00 0.00 | -1.35 -1.36", "O3 | 2.92 2.54 -1.16 | 0.00 -0.01 0.00 | 0.00 0.00 | -1.41 -1.41", "O4 | 1.98 -0.02 1.31 | 0.02 -0.03 -0.01 | 0.00 0.00 | -1.41 -1.41", "O5 | 0.64 2.06 -2.15 | 0.01 -0.01 -0.01 | 0.00 0.00 | -1.36 -1.36", "O6 | 2.38 -0.18 -1.35 | 0.01 0.00 0.00 | 0.00 0.00 | -1.41 -1.41", "O7 | 2.47 2.48 1.50 | 0.00 -0.02 -0.01 | 0.00 0.00 | -1.41 -1.41", "O8 | -2.45 -2.89 -1.36 | -0.01 -0.01 -0.02 | 0.00 0.00 | -1.39 -1.39", "O9 | 0.86 -2.35 0.72 | -0.26 0.07 -0.09 | 0.43 0.00 | -1.10 -1.35", "O10 | -0.75 -0.55 2.46 | 0.00 0.01 0.00 | 0.00 0.00 | -1.34 -1.34", "O11 | -2.85 -2.94 1.54 | -0.04 -0.02 0.03 | 0.00 0.00 | -1.39 -1.39", "O12 | -2.80 -0.08 -1.50 | -0.04 0.04 -0.04 | 0.01 0.00 | -1.40 -1.40", "O13 | 0.49 -3.10 -2.02 | 0.06 -0.04 -0.02 | 0.00 0.00 | -1.38 -1.38", "Hf1 | 3.49 -1.19 0.27 | 0.01 -0.05 0.03 | 0.00 0.00 | 2.77 2.77", "Hf2 | 1.35 -3.99 -0.32 | 0.02 0.14 0.14 | 0.00 0.00 | 2.75 2.74", "O14 | 2.67 -2.65 1.63 | 0.05 -0.13 -0.08 | 0.47 0.00 | -1.09 -1.40", "Hf3 | 3.12 -4.27 2.92 | 0.02 0.04 -0.03 | 0.01 0.00 | 2.76 2.75", "O15 | 2.43 -5.40 -1.40 | 0.00 0.02 0.02 | 0.00 0.00 | -1.41 -1.42"]}, "curves_in_HSE06": {"columns": "x | Q in u½Å | the cell's energy in eV above its own minimum, of Ba_Hf–Zr_Hf(-1) | of Ba_Hf–Zr_Hf(-2). Brackets mark a point that the curve leaves out, as one charge's electrons are changing their state there or before it, and a dash one that wasn't obtained.", "points": ["-1.37 | -6.51 | 2.613 | (7.567)", "-1.03 | -4.89 | 1.416 | 5.672", "-0.70 | -3.30 | 0.617 | 3.934", "-0.36 | -1.71 | 0.157 | 2.498", "0.00 | 0.00 | 0.000 | 1.332", "0.25 | 1.18 | 0.069 | 0.745", "0.50 | 2.37 | 0.262 | 0.330", "0.75 | 3.55 | 0.556 | 0.082", "1.00 | 4.74 | 0.905 | 0.000", "1.33 | 6.28 | (1.217) | 0.141", "1.67 | 7.92 | – | 0.605", "2.02 | 9.55 | – | 1.409", "2.37 | 11.22 | – | 2.612"]}, "host_crystal": {"primitive_cell_Å": ["5.1136 0.0000 -0.0068", "0.0000 5.1816 0.0000", "-0.8647 0.0000 5.2237"], "supercell_matrix": [[-1, 2, -1], [1, 2, 1], [2, -1, -1]], "nearest_image_Å": 12.4, "means_over_directions_in_r²SCAN": {"optical_permittivity": 4.55, "static_permittivity": 17.6, "mean_longitudinal_optical_phonon_meV": 83}, "masses_of_one_band_and_valley_in_HSE06": {"electron": {"density_of_states": 1.6, "harmonic_mean": 1.3}, "hole": {"density_of_states": 3.1, "harmonic_mean": 2.7}}}, "notes_on_the_results": {"notes_with_values_in_HSE06_unless_they_name_another_method": ["Ba_Hf–Zr_Hf(-1) is never the lowest charge (a negative U), by at least 0.04 eV: 0 and -2 are equal at 1.59 eV from the valence band's edge."]}, "run_times": ["HSE06 relaxation and search for lower electronic states in our DFT code, 3 runs (144 atoms): 30 to 49 s each on one H100.", "HSE06 in our DFT code: both charges' relaxations, the points of both curves, and the searches for lower electronic states (144 atoms): 215 s on one H100.", "HSE06 relaxation of the perfect supercell, and band edges in the primitive cell, in our DFT code (144 atoms): 19 s on one H200.", "HSE06 electron–phonon couplings with the band edges in our DFT code (144 atoms): 158 s on one H100.", "DD-r²SCAN in our DFT code: both charges' relaxations, the points of both curves, and the searches for lower electronic states (144 atoms): 306 s on one H100.", "DD-r²SCAN relaxation of the perfect supercell, and band edges in the primitive cell, in our DFT code (144 atoms): 17 s on one H200.", "HISS in our DFT code: both charges' relaxations, the points of both curves, and the searches for lower electronic states (144 atoms): 300 s on one H100.", "HISS relaxation of the perfect supercell, and band edges in the primitive cell, in our DFT code (144 atoms): 49 s on one H200.", "r²SCAN in our DFT code: both charges' relaxations, the points of both curves, and the searches for lower electronic states (144 atoms): 1,290 s on 32 vCPUs (AMD EPYC 9755).", "r²SCAN relaxation of the perfect supercell, and band edges in the primitive cell, in our DFT code (144 atoms): 20 s on 32 vCPUs (AMD EPYC)."]}